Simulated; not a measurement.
{"formula": "AlRuO4", "space_group": "P2_1/c", "property": "surface energy and band edges", "of": {"face": "(1 1 -1)", "termination": "O, with AlRuO2 at 1.24 Å beneath it as cut"}, "method": {"name": "r²SCAN on a slab, with HSE06 for the band edges that are marked so", "program": "dft"}, "notes": ["The cut breaks 5.4 Al–O (1.93 Å) and 5.4 Ru–O (1.95 Å) bonds per nm², for the two new faces together.", "The slab is bare and stoichiometric. A learned potential (PET-OMat) chose its cut and starting positions, from which r²SCAN relaxed it, with its middle held.", "The remaining notes are on the crystal's structure and ground state.", "r²SCAN can choose the wrong magnetic order, or give one to a crystal that really has none."], "caution": "Some of these results are doubtful; see the notes after them.", "structure": {"cell": {"a": 5.343, "b": 4.494, "c": 5.358, "beta": 114.04}, "sites": [["Al", "2a", 0, 0, 0], ["Ru", "2d", 0.5, 0, 0.5], ["O", "4e", 0.1496, 0.1974, 0.3457], ["O", "4e", 0.3424, 0.692, 0.6477]], "relaxed_in": "r²SCAN", "starting_structure": "a calculated one from the Alexandria database", "slab": {"atoms": 144, "thickness_A": 19.1, "surface_cell": {"a": 6.99, "b": 10.79, "gamma": 78.7}}}, "values": {"surface_energy_J_per_m2": null, "ionisation_energy_eV": null, "electron_affinity_eV": null}, "ground_state": {"method": "r²SCAN", "program": "dft", "energy_above_hull_meV_per_atom": 7, "magnetic_order": "antiferromagnetic"}, "notes_on_the_results": {"notes": ["The slab, or the cell that it's set against, may not have kept the crystal's state of spins and orbitals, since the slab has under a quarter of that cell's gap. So its figures are unreliable, and none is given as a value.", "The remaining notes are on the crystal's structure and ground state.", "The crystal lies 7 meV per atom above another structure of this formula, one from our own calculations in space group I4_1md.", "Without a U, the gap in r²SCAN of a compound with moments on an open d shell can be several times too narrow.", "The ground state leaves out spin–orbit coupling, which is strong on Ru, and can change or remove the moments, and with them the order and any gap."], "on_the_method": {"known_error": "None applies, since it gives no value."}}, "run_times": {"this_property": ["The learned potential PET-OMat, first guess at the structure, which DFT may not use (24 atoms): 13 s on 4 vCPUs (AMD EPYC).", "The learned potential PET-OMat, screening and relaxations of candidate slabs, 4 runs: from 87 s (at most 96 atoms, 1 face) to 9.3 min (at most 96 atoms, 10 faces) on 16 vCPUs, summing to 18 min.", "r²SCAN relaxation in a fixed cell, 7 runs (spin-polarised, cell with vacuum): from 1.8 min (72 atoms, 15 k-points, 7 steps) to 10 min (144 atoms, 24 k-points, 7 steps) on 16 vCPUs, summing to 33 min.", "r²SCAN single point, 12 runs (spin-polarised): from 11 s (24 atoms, 147 k-points) to 4.2 min (120 atoms, 18 k-points, cell with vacuum) on 16 vCPUs (AMD EPYC), summing to 16 min.", "r²SCAN single point (144 atoms, 48 k-points, spin-polarised, cell with vacuum): 4.8 min on 32 vCPUs (AMD EPYC).", "r²SCAN single point with band energies (144 atoms, 48 k-points, bands at 17 k-points, spin-polarised, cell with vacuum): 7.3 min on 32 vCPUs (AMD EPYC).", "r²SCAN single point with band energies (24 atoms, 32 k-points, bands at 1 k-point, spin-polarised): 15 s on 4 vCPUs (AMD EPYC).", "r²SCAN single point with band energies, 3 runs (spin-polarised): from 9 s (24 atoms, 105 k-points, bands at 1 k-point) to 7.0 min (120 atoms, 18 k-points, bands at 22 k-points, cell with vacuum) on 16 vCPUs (AMD EPYC), summing to 13 min.", "HSE06 single point with band energies (24 atoms, 32 k-points, bands at 7 k-points, spin-polarised): 61 s on 16 vCPUs (AMD EPYC).", "HSE06 single point, with its SCF unconverged (96 atoms, 6 k-points, spin-polarised, cell with vacuum): 9.8 min on 32 vCPUs (AMD EPYC).", "HSE06 single point, with its SCF unconverged, 2 runs (72 atoms, spin-polarised, cell with vacuum): 9.3 min (6 k-points) and 12 min (8 k-points) on 16 vCPUs (AMD EPYC).", "HSE06 single point (96 atoms, 6 k-points, spin-polarised, cell with vacuum): 2.8 h on 32 vCPUs (AMD EPYC).", "HSE06 single point (72 atoms, 6 k-points, spin-polarised, cell with vacuum): 1.8 h on 16 vCPUs (AMD EPYC).", "HSE06 single point, unfinished (72 atoms, 8 k-points, spin-polarised, cell with vacuum): 17 h on 16 vCPUs (AMD EPYC).", "Together these used 425 vCPU-hours.", "These runs were for 3 cuts of its faces together."]}}